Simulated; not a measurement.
{"material": "amorphous SiO₂/largely crystalline HfO₂ with an oxide layer of 50% Ba and 50% Dy", "family": "dipole layers between amorphous silica and largely crystalline hafnia", "design": {"dopant": "Dy", "codopant": "Ba", "share": 50}, "added_cations_1e14_per_cm2": {"Ba": 3.63, "Dy": 3.63}, "method": "Learned potentials made this structure. NEP89 quenched the two films, and PET-MAD relaxed them, and then, with every mass set to 25 u, melted the middle of the stack at 5000 K, held it at 3200 K for 4.5 ps, cooled it to 1400 K in 9 ps and then to 100 K, and relaxed it. r²SCAN in our DFT code at 500 eV (PAW, Γ point, dipole correction) then relaxed it for up to 12 steps, towards 0.12 eV/Å. Atoms tagged 0 stayed where the potentials put them, and those tagged 2 moved as one body. The undoped stacks' and crystalline oxides' values were calculated beforehand in our DFT code, with the same PAW files. A threshold shift is the vacuum step of a blank, which is the same stack with a layer of HfO₂, less this stack's. The learned potential is poor for open 4f shells, so it melted Y in place of Dy, and only the DFT relaxation tells the two apart. There Dy is trivalent, with its 4f electrons held in the core, so their levels are left out of the gap.", "check_against_measurements": "This method missed its check: for six elements, differences between mean shifts were 0.32 V off, where 0.25 was allowed and predicting no change gives 0.44. That supports a large change's direction, and not its size. The other quantities are unchecked. No measured shift was compared for Ba. Measured with Dy alone, in other stacks: about −0.25 V from a 1 nm cap, of which an unknown share reached the interface (Van Elshocht et al., Journal of Vacuum Science and Technology B 27, 209, 2009).", "limits": "There is no silicon channel, gate metal or fixed charge, and the layer was put at the interface by hand. The potentials have no explicit long-range electrostatics. PET-MAD's energies favour large dipoles more than r²SCAN's do, so it probably exaggerates differences between layers. The slab's free faces can set its gap. The melt's height is fixed by an assumed volume for each oxide, which the added thickness mostly repeats.", "note": "This is one small glass. Its step scatters from glass to glass by 0.6 to 1.2 V, depending on the layer, so only the mean of many is a prediction. A state's shares are as our DFT code divides it among the atoms, and another division would give other shares.", "caution": "Some of these results are doubtful; see the notes after them.", "zero_of_the_shifts": "The blank only adds HfO₂ to HfO₂, which should shift nothing, yet its vacuum step lies 0.26 ± 0.05 V from that of the stack with no layer, for an unknown cause. So the zero of these shifts is unsure by about that much, and those from the blank were mostly more negative than the measured ones.", "threshold_shift_of_all_cells_V": {"mean": -0.98, "standard_error": 0.08, "cells": 128, "mean_from_the_stack_with_no_layer": -0.715}, "r2SCAN": {"vacuum_step_hafnia_less_silica_eV": -1.651, "slab_gap_eV": 3.919, "highest_filled_state_shares": {"Si": 0.02, "O": 0.94, "Hf": 0.02, "Ba": 0.01, "Dy": 0.0}, "lowest_empty_state_shares": {"Si": 0.0, "O": 0.39, "Hf": 0.61, "Ba": 0.0, "Dy": 0.0}, "threshold_shift_V": -0.201, "largest_force_left_eV_per_angstrom": 0.308, "dopants": {"Ba": {"effective_coordination_number": 4.96, "oxygen_bond_angstrom": 2.711, "share_of_its_oxygens_on_Si": 0.47, "share_of_its_oxygens_on_Hf": 0.53}, "Dy": {"effective_coordination_number": 5.26, "oxygen_bond_angstrom": 2.238, "share_of_its_oxygens_on_Si": 0.18, "share_of_its_oxygens_on_Hf": 0.76}}, "Si_O_Si_bridges": 45, "oxygens_on_one_Si": 6, "O_O_bonds": 0}, "structure_from_the_learned_potentials": {"cell_angstrom": [10.5, 10.5, 29.0], "elements": "Si Si Si O O O O O Si O O O O O O O O O Si O Si O O O Si O O O O O Si O Si O O Si Si O Si Si Si O O O Si O O O Si O O Si O Si Si O O O O O O O O Si O O O Si Si O Si Si Hf O O Hf Hf O Hf O O O O O O Hf O Hf O Hf Hf O O Hf Hf O O O O Hf O O Hf O O O O Hf Hf Hf O Hf O O O O O Hf O O O O O Hf O Hf Hf O Hf O O O Hf O Hf O O O O O Hf O O O Ba O O Dy O Dy O O Ba O Ba O Ba Dy O Dy O O", "tags": "101000110010010110110100101010110101100011110110011011010001100101011000122122212221121222221212122211121121112211112121112121221111222221211121111111111111111111", "positions_angstrom": [[5.191, 9.372, 10.318], [5.356, 6.507, 5.646], [5.572, 1.466, 8.949], [4.18, 5.397, 5.485], [1.628, 4.806, 5.413], [1.114, 8.47, 7.58], [4.799, 2.054, 10.244], [3.409, 1.809, 12.597], [8.049, 5.33, 5.858], [6.78, 2.412, 8.31], [7.045, 1.184, 14.914], [6.089, 2.103, 5.794], [2.906, 4.525, 7.709], [5.973, 1.186, 12.554], [0.042, 10.028, 5.781], [9.158, 3.202, 11.5], [5.185, 6.257, 12.064], [6.75, 5.894, 5.052], [3.072, 5.561, 8.98], [5.521, 9.12, 11.826], [1.043, 8.726, 5.988], [5.625, 8.002, 9.494], [2.514, 9.02, 5.428], [9.442, 9.755, 8.114], [0.581, 1.722, 9.291], [4.476, 9.098, 7.332], [3.602, 9.53, 9.97], [7.927, 3.803, 6.366], [2.114, 10.141, 12.015], [8.487, 1.21, 6.563], [10.019, 4.203, 10.552], [1.977, 1.031, 9.722], [0.017, 8.71, 8.738], [0.193, 5.16, 11.673], [3.513, 2.834, 5.772], [2.054, 0.924, 13.01], [9.726, 1.705, 11.822], [0.571, 7.324, 5.327], [4.574, 1.642, 6.145], [4.758, 7.742, 8.166], [4.84, 2.093, 11.849], [9.964, 1.072, 10.327], [6.06, 0.025, 9.513], [5.214, 3.646, 12.15], [0.358, 5.767, 5.766], [0.552, 3.311, 9.639], [0.889, 9.137, 10.01], [5.62, 6.753, 7.228], [9.351, 6.058, 8.292], [1.886, 5.919, 10.042], [9.051, 5.005, 9.504], [4.083, 9.208, 5.751], [4.307, 4.987, 9.89], [1.71, 5.815, 11.704], [9.804, 0.37, 6.985], [9.622, 7.421, 9.135], [4.896, 7.964, 5.027], [0.142, 5.61, 7.387], [4.504, 1.344, 7.75], [8.602, 1.016, 12.725], [2.909, 4.744, 12.103], [0.369, 1.413, 7.69], [4.37, 0.25, 5.327], [4.439, 4.971, 11.54], [9.456, 5.36, 5.031], [1.786, 6.945, 12.805], [3.315, 7.041, 8.332], [2.157, 10.061, 10.41], [7.193, 0.512, 13.433], [8.207, 6.273, 7.178], [3.06, 4.377, 6.086], [7.349, 2.369, 6.774], [6.37, 7.888, 18.419], [9.918, 5.34, 23.917], [6.422, 8.147, 23.972], [8.171, 10.484, 19.796], [1.172, 9.298, 23.542], [9.92, 0.09, 23.918], [8.169, 4.048, 23.546], [8.601, 5.021, 14.987], [1.17, 7.829, 22.151], [1.169, 5.304, 21.959], [2.919, 5.341, 23.913], [1.198, 1.006, 18.13], [8.158, 6.403, 18.155], [2.92, 1.465, 22.443], [2.849, 2.98, 16.448], [8.172, 9.298, 23.546], [6.417, 2.898, 23.973], [6.419, 1.462, 22.448], [1.17, 4.049, 23.541], [8.168, 2.577, 22.16], [6.426, 1.233, 20.323], [2.921, 6.715, 22.443], [8.151, 5.348, 19.881], [4.679, 0.054, 21.96], [6.737, 7.704, 16.374], [2.921, 8.151, 23.968], [4.676, 5.305, 21.961], [4.671, 4.048, 23.543], [4.28, 3.661, 18.904], [2.886, 6.173, 20.19], [1.236, 10.277, 19.862], [8.171, 7.828, 22.157], [4.751, 6.459, 18.211], [6.596, 4.152, 19.836], [8.169, 5.301, 21.963], [2.987, 7.786, 18.171], [9.888, 7.877, 18.4], [2.933, 2.33, 18.217], [4.673, 7.829, 22.155], [9.918, 1.462, 22.446], [2.949, 9.085, 19.936], [1.505, 3.477, 19.144], [9.952, 8.213, 16.339], [6.431, 6.643, 20.266], [8.169, 0.052, 21.963], [7.07, 5.641, 16.044], [6.42, 5.339, 23.92], [10.006, 1.224, 20.323], [2.897, 1.147, 20.283], [1.007, 6.386, 18.162], [1.169, 0.054, 21.959], [10.186, 2.453, 18.575], [9.923, 8.15, 23.969], [4.629, 10.322, 19.783], [4.674, 9.298, 23.544], [1.168, 2.577, 22.152], [1.025, 5.259, 19.817], [4.678, 8.974, 18.132], [4.6, 1.099, 18.182], [9.905, 6.572, 20.279], [6.422, 6.712, 22.447], [4.671, 2.579, 22.154], [9.92, 6.713, 22.445], [6.421, 0.088, 23.922], [2.922, 0.091, 23.912], [8.316, 1.499, 18.316], [2.918, 2.901, 23.967], [6.438, 9.288, 19.942], [4.792, 5.284, 19.83], [1.16, 8.954, 18.246], [9.921, 2.9, 23.97], [8.133, 9.149, 18.133], [4.074, 7.759, 13.979], [9.67, 0.547, 15.814], [2.122, 0.404, 14.503], [8.636, 2.65, 15.622], [7.4, 9.43, 13.704], [1.035, 10.004, 16.199], [2.625, 8.064, 16.275], [10.146, 3.407, 16.87], [0.561, 5.729, 15.572], [0.658, 1.752, 12.631], [4.73, 3.141, 14.946], [6.886, 3.675, 16.703], [7.344, 7.378, 11.853], [8.152, 9.472, 15.866], [9.648, 4.062, 19.689], [6.274, 2.51, 18.514], [9.872, 9.241, 19.948], [5.538, 5.55, 14.931]]}, "structure_after_r2SCAN": {"cell_angstrom": [10.5, 10.5, 29.0], "elements": "Si Si Si O O O O O Si O O O O O O O O O Si O Si O O O Si O O O O O Si O Si O O Si Si O Si Si Si O O O Si O O O Si O O Si O Si Si O O O O O O O O Si O O O Si Si O Si Si Hf O O Hf Hf O Hf O O O O O O Hf O Hf O Hf Hf O O Hf Hf O O O O Hf O O Hf O O O O Hf Hf Hf O Hf O O O O O Hf O O O O O Hf O Hf Hf O Hf O O O Hf O Hf O O O O O Hf O O O Ba O O Dy O Dy O O Ba O Ba O Ba Dy O Dy O O", "tags": "101000110010010110110100101010110101100011110110011011010001100101011000122122212221121222221212122211121121112211112121112121221111222221211121111111111111111111", "positions_angstrom": [[5.225, 9.391, 10.319], [5.356, 6.507, 5.646], [5.57, 1.498, 8.949], [4.18, 5.397, 5.485], [1.628, 4.806, 5.413], [1.114, 8.47, 7.58], [4.817, 2.174, 10.206], [3.179, 2.068, 12.33], [8.049, 5.33, 5.858], [6.78, 2.412, 8.31], [7.253, 1.858, 14.68], [6.089, 2.103, 5.794], [2.906, 4.525, 7.709], [5.702, 1.378, 12.648], [0.042, 10.028, 5.781], [9.06, 3.225, 11.424], [4.955, 6.444, 12.157], [6.75, 5.894, 5.052], [3.006, 5.587, 8.961], [5.542, 9.235, 11.844], [1.043, 8.726, 5.988], [5.599, 8.022, 9.5], [2.514, 9.02, 5.428], [9.442, 9.755, 8.114], [0.574, 1.752, 9.27], [4.476, 9.098, 7.332], [3.612, 9.558, 10.021], [7.927, 3.803, 6.366], [2.106, 10.224, 12.018], [8.487, 1.21, 6.563], [9.976, 4.218, 10.526], [1.962, 1.058, 9.722], [0.017, 8.71, 8.738], [0.108, 5.191, 11.656], [3.513, 2.834, 5.772], [1.958, 1.116, 12.869], [9.57, 1.704, 11.683], [0.571, 7.324, 5.327], [4.574, 1.642, 6.145], [4.758, 7.742, 8.166], [4.694, 2.295, 11.795], [9.898, 1.094, 10.208], [6.052, 0.068, 9.524], [5.109, 3.837, 12.118], [0.358, 5.767, 5.766], [0.557, 3.331, 9.662], [0.891, 9.158, 10.014], [5.62, 6.753, 7.228], [9.351, 6.058, 8.292], [1.787, 5.958, 9.989], [9.031, 4.976, 9.448], [4.083, 9.208, 5.751], [4.23, 5.073, 9.906], [1.578, 5.932, 11.655], [9.804, 0.37, 6.985], [9.648, 7.412, 9.124], [4.896, 7.964, 5.027], [0.142, 5.61, 7.387], [4.504, 1.344, 7.75], [8.36, 0.943, 12.384], [2.783, 4.9, 12.113], [0.369, 1.413, 7.69], [4.37, 0.25, 5.327], [4.301, 5.161, 11.534], [9.456, 5.36, 5.031], [1.613, 7.145, 12.682], [3.315, 7.041, 8.332], [2.156, 10.092, 10.399], [7.062, 0.876, 13.387], [8.207, 6.273, 7.178], [3.06, 4.377, 6.086], [7.349, 2.369, 6.774], [6.445, 8.967, 18.473], [10.019, 6.495, 23.886], [6.522, 9.302, 23.941], [8.268, 11.611, 19.736], [1.272, 10.453, 23.51], [10.021, 1.245, 23.887], [8.27, 5.202, 23.515], [8.591, 6.534, 14.932], [1.271, 8.983, 22.12], [1.269, 6.459, 21.928], [3.02, 6.495, 23.882], [1.299, 2.064, 18.106], [8.308, 7.454, 18.164], [3.021, 2.619, 22.412], [3.005, 3.884, 16.346], [8.273, 10.452, 23.515], [6.518, 4.052, 23.942], [6.52, 2.616, 22.417], [1.27, 5.203, 23.51], [8.268, 3.731, 22.128], [6.578, 2.374, 20.281], [3.022, 7.869, 22.412], [8.26, 6.43, 19.873], [4.779, 1.208, 21.929], [6.789, 8.693, 16.502], [3.022, 9.305, 23.937], [4.776, 6.459, 21.93], [4.771, 5.203, 23.512], [4.355, 4.722, 18.874], [2.99, 7.27, 20.116], [1.35, 11.359, 19.851], [8.271, 8.982, 22.126], [4.896, 7.473, 18.192], [6.701, 5.251, 19.756], [8.27, 6.456, 21.932], [3.072, 8.757, 18.189], [9.988, 8.922, 18.436], [3.046, 3.374, 18.164], [4.773, 8.983, 22.124], [10.018, 2.617, 22.414], [3.032, 10.19, 20.011], [1.615, 4.578, 19.038], [10.086, 9.17, 16.373], [6.536, 7.736, 20.257], [8.27, 1.207, 21.932], [7.101, 6.683, 16.118], [6.52, 6.493, 23.889], [10.05, 2.366, 20.264], [2.992, 2.271, 20.249], [1.062, 7.422, 18.17], [1.269, 1.208, 21.928], [10.331, 3.568, 18.539], [10.024, 9.304, 23.938], [4.702, 11.394, 19.79], [4.774, 10.453, 23.512], [1.268, 3.732, 22.121], [1.12, 6.328, 19.8], [4.726, 10.001, 18.193], [4.701, 2.138, 18.17], [10.006, 7.682, 20.273], [6.522, 7.866, 22.416], [4.771, 3.733, 22.122], [10.02, 7.868, 22.414], [6.521, 1.243, 23.891], [3.022, 1.245, 23.88], [8.409, 2.618, 18.123], [3.019, 4.055, 23.936], [6.54, 10.42, 19.952], [4.898, 6.336, 19.807], [1.299, 9.972, 18.283], [10.021, 4.054, 23.939], [8.222, 10.213, 18.132], [3.811, 8.485, 13.722], [9.758, 1.4, 15.868], [2.177, 0.726, 14.39], [8.619, 3.24, 15.867], [7.13, 9.881, 13.961], [1.114, 10.901, 16.234], [2.713, 8.858, 16.309], [10.177, 4.404, 16.77], [0.572, 6.684, 15.533], [0.466, 1.73, 12.547], [4.824, 4.212, 14.774], [6.89, 4.634, 16.571], [7.23, 7.457, 12.604], [8.24, 10.255, 15.84], [9.772, 5.167, 19.65], [6.323, 3.598, 18.467], [9.971, 10.37, 19.925], [5.698, 6.653, 14.821]]}, "notes_on_the_results": {"known_limit": "Where our DFT code holds a lanthanide's 4f shell in the core, it uses pslibrary's PAW files with an added f projector. That projector was set by agreement with VASP, so a repeat in VASP isn't wholly independent. "}, "run_times": ["melt and quench of 2 cells with the learned potential PET-MAD, 64 runs (162 atoms): 2,044 to 5,319 s each on 4 vCPUs (AMD EPYC, Intel Xeon).", "r²SCAN relaxation in our DFT code, 128 runs (162 atoms): 120 to 1,355 s each on 16 vCPUs (AMD EPYC, Intel Xeon).", "HSE06 single point in our DFT code, 4 runs (162 atoms): 487 to 841 s each on 16 vCPUs (AMD EPYC)."]}